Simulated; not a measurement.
{"material": "amorphous In₈₄Sn₁₁Al₅ oxide", "family": "amorphous oxide semiconductors", "design": {"base": "In", "second": "Sn", "second_percent": 11, "third": "Al", "third_percent": 5, "fourth": null, "fourth_percent": 0}, "nominal_atomic_percent": {"Al": 1.96, "In": 32.88, "O": 60.86, "Sn": 4.31}, "method": "The learned potential PET-MAD-S 1.6 cooled 6 melts of about 98 atoms (starting temperature 3100 to 3600 K) at 68 to 240 K/ps, with its pressure corrected to DFT's, to 45% of their starting temperature, and then to 300 K in a few ps. r²SCAN+rVV10 then relaxed each glass's atoms and volume at 0 K. Springs kept the hot anions from pairing. So fast a quench leaves more disorder than a real glass has, and the composition may really crystallise or unmix. VASP then calculated the cells in r²SCAN+rVV10 at one k-point, without spin. A cell counts as relaxed if no force is over 0.15 eV/Å. A learned potential proposes how the ions follow a strain or a field, and directions in which it slides are pinned. That can leave one cell's modulus a fifth too high. The moduli are Voigt's averages, an upper bound. Neighbours are counted within 1.32 times the cation's usual distance to its three nearest anions, and their means are over the cations. The mean bond length averages each kind of bond's median. The formation energy is from the elements' crystals and molecules, whose runs had their own cutoff and k-meshes, with no correction. The electrons' responses are plain r²SCAN's. ε∞ is from our DFT code, by perturbation theory on a 3×3×3 mesh, with the cells as VASP had relaxed them. The ions' part of κ is VASP's, with Born charges from a finite field at one k-point. The spectrum is VASP's, of independent electrons on a 3×3×3 mesh, with the empty bands raised by HSE06's shift. Tauc's line is fitted where α is 30,000 to 200,000 per cm, and no gap is given where it ends well below the cells' lowest transitions. The index is at 633 nm, from our DFT code's ε∞, with that spectrum's dispersion.", "check_against_measurements": {"summary": "Against measurements on dense films and bulk glasses of oxides and oxynitrides, this method's mean error, and its root-mean-square error in a change, were: density 1% low and 5% (45 cases); Young's modulus 18% low and 21% (29 cases); index 1% high and 3% (34 cases); dielectric constant κ 3% low and 37% (76 cases); Tauc gap 13% low and 23% (31 cases, and 1 with no value). Over amorphous materials of all sorts, they were 1% high and 2% for 50 bond lengths, and 1% high and 13% for 53 coordination numbers. No formation energy or thermal conductivity was compared. Those cases had ε∞ from VASP's finite field at one k-point, so the index and κ with our DFT code's ε∞ haven't been compared with measurements.", "properties": {"density": {"bar": "met", "least_change_taken_as_resolved": "12%"}, "Young's modulus": {"bar": "missed, with an error in a change of 21% (23% among films), against a bar of 11% and 64% for predicting no change", "least_change_taken_as_resolved": "26%"}, "refractive index": {"bar": "missed, with an error in a change of 4.1% among films, against a bar of 3.5% and 19% for predicting no change", "least_change_taken_as_resolved": "7%"}, "dielectric constant κ": {"bar": "missed, with an error in a change of 37% (45% among films), against a bar of 15% and 90% for predicting no change", "least_change_taken_as_resolved": "57%"}, "mean bond length": {"bar": "missed, with an error in a change of 2.7% among films, against a bar of 2% and 22% for predicting no change", "least_change_taken_as_resolved": "4%"}, "mean coordination number": {"bar": "missed, with an error in a change of 13% (15% among films), against a bar of 10% and 69% for predicting no change", "least_change_taken_as_resolved": "17%"}}}, "density_g_per_cm3": {"mean": 6.709, "standard_error": 0.045, "cells": 6}, "youngs_modulus_gpa": {"mean": 110.359, "standard_error": 2.37, "cells": 6}, "refractive_index": {"mean": 2.168, "standard_error": 0.01, "cells": 4}, "static_dielectric_constant": {"mean": 15.543, "standard_error": 0.249, "cells": 4}, "mean_coordination": {"mean": 5.606, "standard_error": 0.053, "cells": 6}, "mean_bond_length_angstrom": {"mean": 2.135, "standard_error": 0.005, "cells": 6}, "formation_energy_ev_per_atom": {"mean": -1.851, "standard_error": 0.006, "cells": 6}, "reuss_lower_bound_on_youngs_modulus_gpa": 95.993, "neighbours": {"Al": {"O": {"number": 4.583, "median_distance_angstrom": 1.802}}, "In": {"O": {"number": 5.649, "median_distance_angstrom": 2.161}}, "O": {"Al": {"number": 0.153, "median_distance_angstrom": 1.802}, "In": {"number": 3.053, "median_distance_angstrom": 2.161}, "Sn": {"number": 0.401, "median_distance_angstrom": 2.062}}, "Sn": {"O": {"number": 5.76, "median_distance_angstrom": 2.062}}}, "notes_on_the_results": {"remarks": ["3 of the 6 melts showed Bragg peaks at first, and ended amorphous only when cooled again, faster.", "HSE06's highest filled and lowest empty levels at Γ, which may be a defect's, lie 1.66, 2.17, 2.21, 2.13 eV apart in the cells. It puts the six levels on each side of the gap 1.06 eV further apart, on average, than r²SCAN does.", "No Tauc gap is given, since the fitted line ends below the cells' lowest transitions.", "The cells' own indices are 2.192, 2.175, 2.147, 2.158, and those cells' mean density is 6.652 g/cm³."]}, "run_times": ["r²SCAN response to a field in our DFT code, 4 runs (97 to 100 atoms): 26 to 36 s each on one H100."]}